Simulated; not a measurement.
{"formula": "Pd2In", "space_group": "Pnma", "property": "relaxed structure and formation energy", "method": {"name": "r²SCAN", "program": "dft", "known_error": "On alloys and other crystals with few anions or none in our tests, it missed measured formation enthalpies by 0.05 eV per atom and volumes by 1.5% on average."}, "notes": ["A learned potential took the relaxation's first steps, and DFT finished it. No distortion of lower symmetry was looked for, except any that an order of spins or orbitals brings, so the crystal may be unstable against one.", "The hull is built from a list of measured and predicted phases of these elements, in the same method. Most of those were relaxed by a learned potential and then loosely by DFT, which in a few left the potential's cell as it was.", "In our tests the cohesive energies of 22 transition metals missed by 0.4 eV per atom on average, and a compound carries its elements' errors in proportion.", "The states at the Fermi level are averaged over about 0.1 eV.", "A label such as Pd1 counts that element's sites, in the structure's order.", "The formation energy is relative to fcc Pd (ferromagnetic in r²SCAN, unlike the real metal; the moments lower it by about 10 meV per atom) and tetragonal In.", "Our list of phases has no other structure of this formula, so none was compared."], "structure": {"cell": {"a": 5.664, "b": 4.216, "c": 8.305}, "sites": [["Pd", "4c", 0.0701, 0.25, 0.2299], ["Pd", "4c", 0.1564, 0.25, 0.5723], ["In", "4c", 0.1765, 0.25, 0.8997]], "relaxed_in": "r²SCAN", "before_relaxation": {"source": "a calculated one from the Materials Project", "space_group": "Pnma", "cell": {"a": 5.686, "b": 4.221, "c": 8.306}, "sites": [["Pd", "4c", 0.0715, 0.25, 0.231], ["Pd", "4c", 0.1553, 0.25, 0.5727], ["In", "4c", 0.1754, 0.25, 0.9005]]}}, "values": {"formation_energy_eV_per_atom": -0.567, "energy_above_hull_meV_per_atom": 0, "cohesive_energy_eV_per_atom": 4.1, "band_gap_eV": 0.0, "states_at_fermi_level_per_eV_per_atom": 0.4, "unenhanced_sommerfeld_coefficient_mJ_per_K2_per_mol_of_atoms": 0.95, "density_g_per_cm3": 10.98, "volume_Å3_per_atom": 16.52, "magnetic_order": "none", "dimensions_of_bonding": 3, "is_polar": false, "nearest_neighbours_Å": {"Pd–In": 2.72}, "neighbours": {"Pd1": "5 In (2 at 2.75, 1 at 2.81 and 2 at 2.91 Å) and 7 Pd at 2.85 to 2.96 Å [cuboctahedron]", "Pd2": "5 In (3 at 2.72, 1 at 2.73 and 1 at 2.95 Å) and 7 Pd at 2.88 to 3.00 Å", "In": "10 Pd at 2.72 to 2.95 Å"}, "shortest_distances_of_other_pairs_Å": {"In–In": 3.35}, "lowest_mixture_of_other_formulas": [{"formula": "Pd7In3", "space_group": "C2/m", "share_of_atoms": 0.556, "formation_energy_eV_per_atom": -0.539, "structure_is_by_analogy": true}, {"formula": "Pd5In3", "space_group": "Pbam", "share_of_atoms": 0.444, "formation_energy_eV_per_atom": -0.579, "structure_is_from": "the Materials Project"}], "energy_above_that_mixture_meV_per_atom": -10}, "measured": ["Measured: formation enthalpy -181.2 kJ/mol (powder, 320 K, liquid-tin solution calorimetry).", "Measured: formation enthalpy -0.6261 eV/atom (powder, 320 K, liquid-tin solution calorimetry)."], "notes_on_the_results": {"notes": ["The relaxed crystal is itself among the listed phases, one from the Materials Project, and the Materials Project or the COD lists a sample in its space group.", "No lower state came from starting with parallel spins."]}, "run_times": {"relaxation_and_ground_state": ["r²SCAN single point, 4 runs (12 atoms): from 15 s (180 k-points, light settings) to 88 s (180 k-points, spin-polarised, light settings) on 4 vCPUs (Intel Xeon), summing to 3.0 min.", "r²SCAN single point (12 atoms, 480 k-points): 18 s on 16 vCPUs (AMD EPYC).", "r²SCAN relaxation (12 atoms, 210 k-points, 5 steps): 39 s on 16 vCPUs (AMD EPYC).", "r²SCAN single point with band energies (12 atoms, 240 k-points, bands at 212 k-points): 28 s on 16 vCPUs (AMD EPYC).", "Together these used 34 vCPU-minutes."]}}